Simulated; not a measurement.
{"formula": "Mg3IrO6", "space_group": "R-3", "property": "vacancy", "of": {"defect": "Ir vacancy", "site": ["Ir", "3a", 0, 0, 0], "charge": 0}, "method": {"name": "r²SCAN supercell, relaxed in a fixed cell", "program": "dft", "known_error": "In 25 pure metals the vacancy's energy was 0.3 eV from the measured one on average and up to 1.1 eV off, and five vacancies other than O's in compounds with a gap were 0.2 to 1.1 eV too low; no alloy or metallic compound was checked, and of magnetic compounds only two oxides, whose O vacancies were 0.3 and 0.9 eV too high."}, "notes": ["It is in a ferrimagnetic supercell of 80 atoms that repeats every 10.2 Å.", "In the compound the chemical potential of Ir is at most its element's, and wherever it is lower, the vacancy costs less by as much.", "Only the neutral defect was calculated, though in a crystal with a gap a charged one may cost less.", "An element's sites are numbered in the order in which the structure lists them.", "The values leave out spin–orbit coupling.", "The remaining notes are on the crystal's structure and ground state.", "With spin–orbit coupling a gap in r²SCAN is usually too narrow, so it needn't be nearer the real one than the gap without.", "The magnetic orders were compared without spin–orbit coupling, which is strong on Ir, and can change which is lowest.", "r²SCAN can choose the wrong magnetic order, or give one to a crystal that really has none."], "caution": "The crystal's structure or ground state is in some doubt; see the notes after the results.", "structure": {"cell": {"a": 8.581, "c": 10.18}, "sites": [["Mg", "18f", 0.0423, 0.2676, 0.2072], ["Ir", "3a", 0, 0, 0], ["Ir", "3b", 0, 0, 0.5], ["O", "18f", 0.0239, 0.1867, 0.8837], ["O", "18f", 0.024, 0.2005, 0.3991]], "relaxed_in": "r²SCAN", "starting_structure": "a calculated one from the Alexandria database"}, "values": {"formation_energy_with_its_atom_put_in_its_element_eV": 9.01, "the_same_with_no_atom_moved_eV": 11.58, "element_as": "fcc Ir (space group Fm-3m)", "change_of_net_moment_muB": null}, "ground_state": {"method": "r²SCAN", "program": "dft", "energy_above_hull_meV_per_atom": 27, "magnetic_order": "ferrimagnetic"}, "notes_on_the_results": {"notes": ["Of the sites that DFT relaxed, the cheapest is Ir1.", "Relaxing moves the nearest atoms: 6 O by between 1.29 Å inwards and 0.23 Å outwards. That counts only the distance from the site, and the whole move is up to 1.92 Å. The distances that shorten by 0.4 Å or more, to under 3.6 Å, are 1 O–O from 2.81 to 1.43 Å, 1 O–O from 2.62 to 1.44 Å, 1 Mg–O from 4.59 to 2.75 Å, 1 Mg–O from 3.35 to 2.90 Å, 1 Mg–O from 3.76 to 2.98 Å, 1 Mg–O from 3.97 to 3.27 Å and 5 more, which may include new bonds.", "The vacancy puts spin on anions, and its direction against the crystal's spins wasn't searched, so its moment is unsure. The crystal's gap in r²SCAN is 0.79 eV, and the vacancy leaves 1.0 electrons in it, about 0.3 eV above the valence band. Further filled levels lie up to about 0.1 eV above the valence band.", "A learned potential (PET-OMat) gave DFT its first guess. It also pushed the atoms around this vacancy to look for other minima, and the lowest that it reached in that way led DFT to a higher form. Six further starting structures for DFT, on one of the sites, had a new bond or two between the vacancy's anions, or one anion moved into the empty site. One of the second kind gave the lowest form. Such a starting structure might lower another site too. The potential also relaxed nearby atoms of other elements into the empty site. Only its lowest result was a further starting structure for DFT, with one Mg moved in from 3.8 Å away, though the nearest Mg lies at 3.0 Å. That gave no clearly lower form. No run began with a new bond between the anions around the site that the Mg left, which might lower the form with the moved Mg. Also relaxed: Ir1 from a starting structure with bonded anions, 0.39 eV higher (its largest move is O's 1.23 Å, its shortest new contact is O–O at 1.33 Å and its highest filled level lies about 0.4 eV above the valence band); Ir1 from a pushed guess, 0.43 eV higher (its largest move is O's 0.83 Å and its shortest new contact is O–O at 1.32 Å); Ir1 from a starting structure with bonded anions, 0.74 eV higher (its largest move is O's 0.96 Å and its shortest new contact is O–O at 1.34 Å); Ir1 from a starting structure with another element's atom in the empty site, 0.79 eV higher; Ir1 from a starting structure with bonded anions, 0.93 eV higher; Ir1 from its first guess, 1.49 eV higher; Ir1 from a starting structure with bonded anions, 1.97 eV higher. A further site was relaxed only with that potential, which can't rule out Ir2.", "The remaining notes are on the crystal's structure and ground state.", "Its opposed Ir moments are equal, as in an antiferromagnet, and it counts as ferrimagnetic only because no symmetry relates their sites.", "Without a U, the gap in r²SCAN of a compound with moments on an open d shell can be several times too narrow."]}, "run_times": {"this_property": ["The learned potential PET-OMat, relaxations of a supercell with a vacancy (79 atoms, 2 defect positions): 50 s on 16 vCPUs (Intel Xeon).", "r²SCAN relaxation in a fixed cell, 9 runs (3×3×3 k-mesh, spin-polarised): from 43 s (79 atoms, 6 steps) to 6.1 min (79 atoms, 12 steps) on 16 vCPUs (AMD EPYC), summing to 30 min.", "r²SCAN single point, 6 runs (79 atoms, spin-polarised): from 25 s (3×3×3 k-mesh) to 3.9 min (54 k-points) on 16 vCPUs (AMD EPYC), summing to 13 min.", "r²SCAN single point, 2 runs (20 atoms, spin-polarised): 10 s (108 k-points) and 21 s (6×6×6 k-mesh) on 4 vCPUs (AMD EPYC 9R45).", "r²SCAN single point, 2 runs (79 atoms, 3×3×3 k-mesh, spin-polarised): 4.5 to 6.2 min each on 16 vCPUs (Intel Xeon).", "r²SCAN relaxation in a fixed cell (79 atoms, 3×3×3 k-mesh, spin-polarised, 7 steps): 3.8 min on 16 vCPUs (Intel Xeon).", "Together these used 16 vCPU-hours.", "Its runs, timed or not, include those on the perfect crystal, but not any shared ones behind its element's energy.", "Besides those, the learned potential PET-OMat, relaxations with an atom of another element moved into the empty site: 8 min on 16 vCPUs (Intel Xeon), for 64 vacancies at once."]}}